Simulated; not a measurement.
{"formula": "Ti3SiN2", "space_group": "P6_3/mmc", "property": "dilute substitutional solute", "of": {"solute": "Mg"}, "method": {"name": "r²SCAN supercell, relaxed in a fixed cell and corrected for its strain", "program": "dft", "known_error": "In pure non-magnetic metals, plain r²SCAN missed 22 measured heats of solution by 0.13 eV on average and up to 0.5, 32 changes of volume by 0.6 Å³ and up to 3.8, with transition metals' the worst, and 18 bindings with a vacancy by 0.07 eV and up to 0.2, and all three heats at saturation were 0.3 to 0.7 eV too high; no compound was checked."}, "notes": ["One atom of Mg took the place of one of Ti or Si or N in a supercell of 108 atoms that repeats every 8.9 Å, and the atoms were relaxed in the fixed cell. Each of four unlike sites was calculated.", "An element's sites are numbered in the order in which the structure lists them."], "structure": {"cell": {"a": 2.97, "c": 17.755}, "sites": [["Ti", "2a", 0, 0, 0], ["Ti", "4f", "1/3", "2/3", 0.1366], ["Si", "2b", 0, 0, 0.25], ["N", "4f", "1/3", "2/3", 0.569]], "relaxed_in": "r²SCAN", "starting_structure": "a calculated one from the Open Quantum Materials Database"}, "values": {"replaces": "Ti", "site": ["Ti", "2a", 0, 0, 0], "heat_of_solution_from_its_element_eV": -0.07, "chemical_potential_of_the_replaced_atom_for_that_heat_from_its_element_eV": -1.54, "heat_of_solution_at_saturation_eV": 0.3, "change_of_volume_Å3_per_solute_atom": 0.3}, "ground_state": {"method": "r²SCAN", "program": "dft", "energy_above_hull_meV_per_atom": 42, "magnetic_order": "none"}, "notes_on_the_results": {"notes": ["Its heat of solution on Ti1 is −0.07 eV, counted from hcp Mg (space group P6_3/mmc), so dissolving it gives off heat. By these energies the host lies above a mixture of other phases, and so can't grow in equilibrium. The conditions that those would set stand in for its growth, and of them the one that favours the solute most is taken, with a chemical potential, counted from the element at 0 K, of −1.54 eV for Ti, in equilibrium with solid TiSi from the Materials Project and solid TiSi₂ from the Materials Project. The heat would be 0.37 eV on Ti2, 0.46 eV on Si and 7.08 eV on N, in the growth that favours each. So those differences needn't be site preferences. The Mg prefers the site of Ti1 to that of Si by 0.88 eV where the host is grown poorest in Ti, and the site of Ti1 to that of Si by 0.20 eV where it is poorest in Si or N. At saturation the heat on Ti1 is 0.30 eV, with chemical potentials, counted from the elements at 0 K, of −0.19 eV for Mg and −1.36 eV for Ti, in equilibrium with solid TiN from the Materials Project, solid TiSi from the Materials Project, solid Mg₂Si from the Materials Project and solid MgSiN₂ from the Materials Project. The higher the heat at saturation, the less dissolves. The host lies 42 meV per atom above its competing phases of other formulas, and is taken as level with them for the chemical potentials, which is a convention: setting them by the host and some of those phases could move a heat by many times that much.", "With the Mg on Ti1, relaxing moves the nearest atoms: 6 N by 0.02 Å outwards. The Mg stays on the site, and as nearest neighbours has 6 N at 2.12 Å. By the cell's stress and the host's bulk modulus, each atom of Mg would swell the crystal by 0.3 Å³, or 2% of a mean atom's volume. This state has no moments, and no run started with one on the solute.", "On Ti2 the Mg would change the volume by +2.3 Å³, and has 3 N at 2.10 Å. On Si it would change the volume by +5.2 Å³, and has 6 Ti at 2.73 Å and 6 Si at 2.88 Å. On N it would change the volume by +14.8 Å³, and has 6 Ti at 2.27 to 2.53 Å.", "No site between the atoms was calculated. Each cell was relaxed again after the Mg had been pushed 0.3 Å off its place, so that no symmetry could hold it. That gained no more than 0.02 eV. A lower form may still have been missed. Zero-point motion and the entropy of vibrations are left out."]}, "run_times": {"this_property": ["Choice of a supercell: 1 s on 16 vCPUs (AMD EPYC).", "r²SCAN single point, 11 runs: from 7 s (12 atoms, 1,764 k-points) to 4.8 min (108 atoms, 196 k-points) on 16 vCPUs, summing to 23 min.", "r²SCAN relaxation in a fixed cell, 12 runs (108 atoms, 18 k-points): from 34 s (4 steps) to 5.9 min (6 steps) on 16 vCPUs, summing to 29 min.", "Together these used 14 vCPU-hours.", "Its runs, timed or not, include those on the perfect crystal, but not any shared ones behind its elements' energies and its competing phases."]}}